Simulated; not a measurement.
{"formula": "C15H11ClO2", "space_group": "P-1", "property": "band gap under pressure", "method": {"name": "r²SCAN+rVV10, from cells of slightly less and more volume with the shape and atoms relaxed, at 0 K", "program": "dft", "known_error": "In our tests of r²SCAN on nine mostly stiff crystals without moments, the gap's dE/d ln V was on average 1.0 eV from the measured one and its dE/dP 7 meV per GPa, though a soft crystal's error per GPa can be many times that."}, "notes": ["Its molecules, chains or layers are only weakly bound to one another, so the modulus, and any slope per GPa, is rough.", "The remaining notes are on the crystal's structure and ground state.", "In a crystal of molecules, the gap in r²SCAN+rVV10 was typically 35 to 45% narrower than by G₀W₀ in our tests."], "caution": "Some of these results are doubtful; see the notes after them.", "structure": {"cell": {"a": 6.072, "b": 7.039, "c": 12.934, "alpha": 89.99, "beta": 94.53, "gamma": 89.76}, "sites": [["C", "2i", -0.0117, 0.3834, 0.3199], ["C", "2i", 0.0737, 0.3442, 0.2258], ["C", "2i", 0.1174, 0.1074, 0.7214], ["C", "2i", 0.1163, 0.3421, 0.4107], ["C", "2i", 0.1828, 0.1392, 0.6221], ["C", "2i", 0.2405, 0.1308, 0.9194], ["C", "2i", 0.2597, 0.1578, 0.806], ["C", "2i", 0.2839, 0.2661, 0.2202], ["C", "2i", 0.3283, 0.2662, 0.4082], ["C", "2i", 0.389, 0.2188, 0.6075], ["C", "2i", 0.4105, 0.2291, 0.312], ["C", "2i", 0.4217, 0.7182, 0.1039], ["C", "2i", 0.4622, 0.2425, 0.7921], ["C", "2i", 0.47, 0.7287, 0.3061], ["C", "2i", 0.4774, 0.2382, 0.5039], ["H", "2i", 0.0411, 0.9578, 0.269], ["H", "2i", 0.0492, 0.3708, 0.4838], ["H", "2i", 0.0881, 0.189, 0.9467], ["H", "2i", 0.0739, 0.0961, 0.5563], ["H", "2i", 0.1754, 0.5561, 0.6778], ["H", "2i", 0.253, -0.0205, 0.9401], ["H", "2i", 0.2712, 0.8055, 0.0906], ["H", "2i", 0.3469, 0.2372, 0.1456], ["H", "2i", 0.3104, 0.6683, 0.3186], ["H", "2i", 0.376, 0.5691, 0.092], ["H", "2i", 0.4246, 0.8296, 0.6899], ["O", "2i", 0.3219, 0.7663, 0.5024], ["O", "2i", 0.4231, 0.2326, 0.9697], ["Cl", "2i", 0.0889, 0.607, 0.8876]], "relaxed_in": "r²SCAN+rVV10", "starting_structure": "a measured one from the Crystallography Open Database"}, "values": {"gap_slope_with_pressure_meV_per_GPa": -90.6, "gap_slope_with_log_volume_eV": 1.19, "least_direct_gap_slope_with_log_volume_eV": 1.0, "hydrostatic_bulk_modulus_GPa": 13.2}, "ground_state": {"method": "r²SCAN+rVV10", "program": "dft", "energy_above_hull_meV_per_atom": 230, "band_gap_eV": 2.72, "magnetic_order": "none"}, "notes_on_the_results": {"notes": ["With 2% less and more volume (steps of 0.02 in ln V), and the shape and atoms relaxed, the pressure changes by +0.29 and −0.24 GPa, which is a bulk modulus of 13.2 GPa. Each 1% of volume changes a by 0.34%, b by 0.56% and c by 0.11%, and the angles too.", "The r²SCAN+rVV10 gap changes by −24 meV when squeezed and by +23 meV when stretched, so dE/d ln V is 1.19 eV and dE/dP is −90.6 meV per GPa.", "The least direct gap changes by −20 meV when squeezed and by +19 meV when stretched, so its dE/d ln V is 1.00 eV and its dE/dP is −75.9 meV per GPa.", "A slope of under 1 eV in the volume is within the method's error, so even its sign is unsure.", "The remaining notes are on the crystal's structure and ground state.", "Its volume ends 8% smaller than in the measured structure from which it began. The calculation leaves out thermal and zero-point expansion."]}, "run_times": {"this_property": ["r²SCAN+rVV10 relaxation in a fixed cell, 11 runs (58 atoms, 72 k-points): from 26 s (4 steps) to 3.0 min (10 steps) on 16 vCPUs, summing to 18 min.", "r²SCAN+rVV10 single point with band energies, 3 runs (58 atoms): from 12 s (16 k-points, bands at 21 k-points) to 26 s (24 k-points, bands at 61 k-points) on 16 vCPUs (Intel Xeon), summing to 61 s.", "Together these used 5.0 vCPU-hours."]}}